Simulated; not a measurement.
{"formula": "CaNi2Al2", "space_group": "P4/nmm", "property": "relaxed structure and formation energy", "method": {"name": "r²SCAN", "program": "dft", "known_error": "On alloys and other crystals with few anions or none in our tests, it missed measured formation enthalpies by 0.05 eV per atom and volumes by 1.5% on average. Its competing phases and elements may have used any of our builds. Put on one zero, their energies agreed within 0.13 meV per atom in nine of ten, but about one magnetic run in fifty ended in another state."}, "notes": ["A learned potential took the relaxation's first steps, and DFT finished it. No distortion of lower symmetry was looked for, except any that an order of spins or orbitals brings, so the crystal may be unstable against one.", "The hull is built from a list of measured and predicted phases of these elements, in the same method. Most of those were relaxed by a learned potential and then loosely by DFT, which in a few left the potential's cell as it was.", "In our tests the cohesive energies of 22 transition metals missed by 0.4 eV per atom on average, and a compound carries its elements' errors in proportion.", "The states at the Fermi level are averaged over about 0.1 eV.", "A label such as Ni1 counts that element's sites, in the structure's order.", "The formation energy is relative to fcc Ca, ferromagnetic fcc Ni and fcc Al.", "Our list of phases has no other structure of this formula, so none was compared."], "values": {"formation_energy_eV_per_atom": -0.413, "energy_above_hull_meV_per_atom": 128, "cohesive_energy_eV_per_atom": 4.13, "band_gap_eV": 0.0, "states_at_fermi_level_per_eV_per_atom": 0.56, "unenhanced_sommerfeld_coefficient_mJ_per_K2_per_mol_of_atoms": 1.32, "density_g_per_cm3": 4.21, "volume_Å3_per_atom": 16.68, "magnetic_order": "none", "dimensions_of_bonding": 3, "is_polar": false, "nearest_neighbours_Å": {"Ni–Al": 2.37, "Ca–Ni": 3.11}, "neighbours": {"Ca": "8 Ni (4 at 3.11 and 4 at 3.20 Å) and 8 Al (4 at 3.18 and 4 at 3.24 Å)", "Ni1": "4 Al at 2.37 Å, 4 Ni at 2.95 Å and 4 Ca at 3.11 Å", "Ni2": "5 Al (1 at 2.41 and 4 at 2.43 Å) and 4 Ca at 3.20 Å", "Al1": "4 Ni at 2.43 Å, 4 Al at 2.95 Å and 4 Ca at 3.24 Å [distorted cuboctahedron]", "Al2": "5 Ni (4 at 2.37 and 1 at 2.41 Å) and 4 Ca at 3.18 Å"}, "lowest_mixture_of_other_formulas": [{"formula": "NiAl", "space_group": "Pm-3m", "share_of_atoms": 0.8, "formation_energy_eV_per_atom": -0.676, "structure_is_from": "the Materials Project"}, {"formula": "Ca", "share_of_atoms": 0.2}], "energy_above_that_mixture_meV_per_atom": 128}, "structure": {"origin_choice": 2, "cell": {"a": 4.173, "c": 9.577}, "sites": [["Ca", "2c", 0.25, 0.25, 0.2406], ["Ni", "2a", 0.75, 0.25, 0], ["Ni", "2c", 0.25, 0.25, 0.6305], ["Al", "2b", 0.75, 0.25, 0.5], ["Al", "2c", 0.25, 0.25, 0.8825]], "relaxed_in": "r²SCAN", "before_relaxation": {"source": "a calculated one from the Alexandria database", "space_group": "P4/nmm", "origin_choice": 2, "cell": {"a": 4.181, "c": 9.731}, "sites": [["Ca", "2c", 0.25, 0.25, 0.2415], ["Ni", "2a", 0.75, 0.25, 0], ["Ni", "2c", 0.25, 0.25, 0.6315], ["Al", "2b", 0.75, 0.25, 0.5], ["Al", "2c", 0.25, 0.25, 0.8807]]}}, "notes_on_the_results": {"notes": ["No lower state came from starting with parallel or opposed spins."]}, "run_times": {"relaxation_and_ground_state": ["The learned potential PET-OMat, first guess at the structure, which DFT may not use (10 atoms): 10 s on 4 vCPUs (AMD EPYC).", "r²SCAN single point, 10 runs: from 6 s (10 atoms, 196 k-points, light settings) to 30 s (20 atoms, 98 k-points, spin-polarised, light settings) on 4 vCPUs (Intel Xeon), summing to 2.2 min.", "r²SCAN single point, 2 runs (20 atoms, spin-polarised, light settings): 14 s (108 k-points) and 27 s (100 k-points) on 16 vCPUs.", "r²SCAN relaxation, 2 runs (10 atoms): 11 s (256 k-points, 6 steps) and 12 s (576 k-points, 4 steps) on 16 vCPUs.", "r²SCAN single point with band energies (10 atoms, 256 k-points, bands at 144 k-points): 5 s on 16 vCPUs (AMD EPYC).", "Together these used 28 vCPU-minutes."]}}